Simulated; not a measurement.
{"formula": "GaF3", "space_group": "R-3c", "property": "the cohesive energy", "method": {"name": "diffusion Monte Carlo on cohesion, starting from the crystal as relaxed in r²SCAN", "program": "QMCPACK 4.4.0; Quantum ESPRESSO 7.5", "as_run": ["QMCPACK calculated the energy by diffusion Monte Carlo, with the nodes of LDA's orbitals, for the structure that r²SCAN relaxed, and moved no atom."], "by_quantity": ["cohesive energy: diffusion Monte Carlo"], "in_general": "Fixed-node diffusion Monte Carlo on LDA's orbitals with ccECP pseudopotentials, extrapolated from two supercells and two time steps, without vibrations or spin–orbit coupling. In our tests this set-up missed twelve simple crystals' measurements without zero-point energy (Goldzak et al., 2022) by 0.05 eV per atom on average and 0.12 at most. r²SCAN's average was 0.06. This set-up missed some compounds of Ti or later groups' metals by up to 0.8. Quantum ESPRESSO gives the crystal's orbitals and size corrections, and QMCPACK its energy. The free atoms are QMCPACK's on PySCF's orbitals, or PySCF's alone for H, Li, Be, Na and Mg. Our own scripts extrapolate the energies.", "caveats": ["In our tests, compounds of Ga, Ge, In, Sn, Pb and Bi, whose pseudopotentials have the outer d shell in the core, were bound from 0.5 eV too strongly to 1.2 too weakly for each such atom, so the cohesive energy of GaF₃ may be off by up to 0.30 eV per atom, beyond its error.", "The error is that of the walks' statistics and of the extrapolation from two supercells to an endless crystal, with an allowance for the fixed nodes and the pseudopotentials. That allowance, 0.06 eV per atom, mostly cancels between two forms of one formula. But a run scatters by about 0.02, or about its statistical error where that is larger, and such scatter doesn't cancel."]}, "notes": ["QMCPACK calculated the energy by diffusion Monte Carlo, with the nodes of LDA's orbitals, for the structure that r²SCAN relaxed, and moved no atom.", "The error is that of the walks' statistics and of the extrapolation from two supercells to an endless crystal, with an allowance for the fixed nodes and the pseudopotentials. That allowance, 0.06 eV per atom, mostly cancels between two forms of one formula. But a run scatters by about 0.02, or about its statistical error where that is larger, and such scatter doesn't cancel. The statistical error is a chosen aim, which longer walks would lower."], "caution": "Some of these results are doubtful; see the notes after them.", "structure": {"cell": {"a": 4.937, "c": 13.103}, "sites": [["Ga", "6b", 0, 0, 0], ["F", "18e", 0.3807, 0, 0.25]], "relaxed_in": "r²SCAN", "starting_structure": "a measured one from the Crystallography Open Database"}, "values": {"cohesive_energy_by_diffusion_Monte_Carlo_in_eV_per_atom": 4.48, "correction_by_diffusion_Monte_Carlo_to_the_cohesive_energy_in_eV_per_atom": null}, "notes_on_the_results": {"notes": ["Cohesive energy by diffusion Monte Carlo: 4.48 ± 0.08 eV per atom, from free atoms with the same pseudopotentials, without zero-point motion.", "r²SCAN itself gives 4.27 eV per atom. The difference, 0.21, doesn't count as a correction, since this set-up may have a larger error for such a compound.", "The walks were in supercells of 8 and 48 atoms at a time step of 0.025 Ha⁻¹, and in the smaller at 0.05 too. Their cohesive energies were first corrected in LDA, by −0.079 and −0.001 eV per atom for their k-points, and by −0.836 and −0.139 for their size, after Kwee, Zhang and Krakauer (2008). The extrapolation to an endless crystal then changes the larger's by +0.037, and that to no time step by −0.085. The walks' statistics alone give an error of 0.027. In our tests, compounds of Ga, Ge, In, Sn, Pb and Bi, whose pseudopotentials have the outer d shell in the core, were bound from 0.5 eV too strongly to 1.2 too weakly for each such atom, so the cohesive energy of GaF₃ may be off by up to 0.30 eV per atom, beyond its error."], "on_the_method": {"uncertainty_of_the_calculation": {"cohesive energy": "0.08 eV per atom"}}}, "run_times": {"this_calculation": ["Quantum ESPRESSO, LDA ground states without and with the KZK finite-size correction (8 atoms, 6×6×6 k-mesh, 480 Ry cutoff): 3.5 min on 16 vCPUs (AMD EPYC)."]}}